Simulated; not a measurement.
{"formula": "ErNi2B2", "space_group": "C2/c", "property": "relaxed structure and formation energy", "method": {"name": "r²SCAN", "program": "our DFT code", "known_error": "On compounds of trivalent lanthanides with 4f in the core in our tests, it missed measured volumes by 1.5% and five formation enthalpies by 0.1 eV per atom on average. Its competing phases and elements may have used one too. Put on one zero, their energies agreed within 0.13 meV per atom in nine of ten, but about one magnetic run in fifty ended in another state."}, "notes": ["A learned potential took the relaxation's first steps, and DFT finished it. No distortion of lower symmetry was looked for, except any that an order of spins or orbitals brings, so the crystal may be unstable against one.", "The hull is built from a list of measured and predicted phases of these elements, in the same method. Most of those were relaxed by a learned potential and then loosely by DFT, which in a few left the potential's cell as it was.", "The states at the Fermi level are averaged over about 0.1 eV.", "Er is calculated as trivalent, with its 4f electrons held in the core, so their moment and levels are left out. Its PAW file is pslibrary's, regenerated with an added f projector that was set by agreement with VASP.", "Holding 4f in the core leaves false steps in formation energy from one lanthanide to the next. The energy above the hull mostly cancels these steps. A frozen 4f shell overstates the lanthanides' contraction. In our r²SCAN tests against measured cells, insulators' volumes were typically 2% too large with Pr or Nd and 1 to 2% too small with Dy to Tm, against 0.5% too large with Y, La or Lu."], "values": {"formation_energy_eV_per_atom": -0.62, "energy_above_hull_meV_per_atom": 0, "band_gap_eV": 0.0, "states_at_fermi_level_per_eV_per_atom": 0.45, "unenhanced_sommerfeld_coefficient_mJ_per_K2_per_mol_of_atoms": 1.06, "density_g_per_cm3": 8.65, "volume_Å3_per_atom": 11.76, "magnetic_order_without_4f_moments": "none", "dimensions_of_bonding": 3, "is_polar": false, "nearest_neighbours_Å": {"B–B": 1.75, "Ni–B": 2.0, "Er–B": 2.67}, "neighbours": {"Er": "6 B (2 at 2.67, 2 at 2.77 and 2 at 2.85 Å), 10 Ni at 2.78 to 3.31 Å and 4 Er (2 at 3.62 and 2 at 3.71 Å) [2 more B at 3.25 Å]", "Ni": "4 B at 2.00 to 2.05 Å, 2 Ni at 2.44 and 2.57 Å and 4 Er at 2.78 to 3.01 Å", "B": "1 B at 1.75 Å, 4 Ni at 2.00 to 2.05 Å and 3 Er (1 at 2.67, 1 at 2.77 and 1 at 2.85 Å)"}, "lowest_mixture_of_other_formulas": [{"formula": "Er2Ni3B6", "space_group": "Cmmm", "share_of_atoms": 0.616, "formation_energy_eV_per_atom": -0.646, "structure_is_from": "the Materials Project"}, {"formula": "Er3Ni7B2", "space_group": "P6_3/mmc", "share_of_atoms": 0.288, "formation_energy_eV_per_atom": -0.547, "structure_is_from": "the Materials Project"}, {"formula": "ErNi4B", "space_group": "P6/mmm", "share_of_atoms": 0.096, "formation_energy_eV_per_atom": -0.503, "structure_is_from": "the Materials Project"}], "energy_above_that_mixture_meV_per_atom": -16}, "structure": {"cell": {"a": 8.325, "b": 5.186, "c": 6.808, "beta": 126.87}, "sites": [["Er", "4e", 0, 0.1195, 0.25], ["Ni", "8f", 0.1263, 0.405, 0.7003], ["B", "8f", 0.17, 0.3264, 0.0247]], "relaxed_in": "r²SCAN", "before_relaxation": {"source": "a calculated one from the Materials Project", "space_group": "C2/c", "cell": {"a": 8.327, "b": 5.177, "c": 6.818, "beta": 126.83}, "sites": [["Er", "4e", 0, 0.1191, 0.25], ["Ni", "8f", 0.126, 0.4047, 0.7003], ["B", "8f", 0.1702, 0.3268, 0.0247]]}}, "notes_on_the_results": {"notes": ["The formation energy is relative to hcp Er (taken without spin, though weak 5d moments would lower it by about 20 meV per atom), ferromagnetic fcc Ni and α-rhombohedral B.", "Learned potentials relaxed some other structures of this formula and put them higher, and DFT didn't calculate them. The nearest is in space group I4/mmm, and is estimated to lie about 95 meV per atom higher.", "The relaxed crystal is itself among the listed phases, one from the Materials Project, and the Materials Project or the COD lists a sample in its space group.", "No lower state came from starting with parallel or opposed spins."]}, "run_times": {"relaxation_and_ground_state": ["Our DFT code, r²SCAN single point, 3 runs (10 atoms): from 9 s (294 k-points, light settings) to 13 s (100 k-points, spin-polarised) on 4 vCPUs (AMD EPYC), summing to 31 s.", "Our DFT code, r²SCAN single point, 9 runs: from 8 s (10 atoms, 294 k-points, spin-polarised, light settings) to 15 s (20 atoms, 150 k-points, spin-polarised, light settings) on 16 vCPUs (AMD EPYC), summing to 96 s.", "Our DFT code, r²SCAN relaxation (10 atoms, 336 k-points, 6 steps): 9 s on 16 vCPUs (AMD EPYC).", "Our DFT code, r²SCAN single point with band energies (10 atoms, 384 k-points, bands at 467 k-points): 15 s on 16 vCPUs (AMD EPYC).", "Together these used 34 vCPU-minutes."]}}